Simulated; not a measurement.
{"formula": "K5AtCl4", "space_group": "R-3m", "property": "spin–orbit splittings at the band edges", "method": {"name": "r²SCAN with spin–orbit coupling", "program": "dft", "known_error": "In our tests on 11 semiconductors with no atom heavier than tellurium, r²SCAN's split-off energies were typically 5% under the measured ones (in Carrier and Wei, arXiv:cond-mat/0403409), while its gaps are usually too narrow, and its spin splittings have had only one test against measurement (Sakano et al., arXiv:1205.3005)."}, "notes": ["The bands, and so the gap, were made self-consistent with spin–orbit coupling, with no atom moved.", "The crystal has an inversion, which with time reversal keeps every level twofold, so no band's spins are split.", "The remaining notes are on the crystal's structure and ground state.", "Nearly all the compounds of At from which the hull is built are copies of like elements' compounds, so a missing competing phase is likelier than usual.", "Spin–orbit coupling, left out unless a result names it, is strong in At. In our r²SCAN tests it raised four astatides' formation energies by 0.2 eV per At atom, lowered KAtF₄'s by as much, and narrowed the astatides' gaps by up to 0.9 eV.", "The gap in r²SCAN+rVV10 is typically 20 to 30% too narrow, by our tests.", "With spin–orbit coupling a gap in r²SCAN+rVV10 is usually too narrow, so it needn't be nearer the real one than the gap without."], "structure": {"cell": {"a": 4.539, "c": 55.701}, "sites": [["K", "3a", 0, 0, 0], ["K", "6c", 0, 0, 0.2084], ["K", "6c", 0, 0, 0.3957], ["At", "3b", 0, 0, 0.5], ["Cl", "6c", 0, 0, 0.0936], ["Cl", "6c", 0, 0, 0.3022]], "relaxed_in": "r²SCAN+rVV10", "starting_structure": "a guess, made by putting other elements into another crystal's structure, with its cell estimated from like compounds, by learned potentials and a fit to DFT's volumes"}, "values": {"r²SCAN_gap_without_the_coupling_eV": 3.47, "r²SCAN_gap_with_the_coupling_eV": 2.6, "valence_top_at": "Γ", "conduction_bottom_at": "Γ", "valence_spin_splitting_meV": 0, "valence_spin_splitting_coefficient_α_eV_Å": 0, "conduction_spin_splitting_meV": 0, "conduction_spin_splitting_coefficient_α_eV_Å": 0}, "ground_state": {"method": "r²SCAN+rVV10", "program": "dft", "energy_above_hull_meV_per_atom": 16, "magnetic_order": "none"}, "notes_on_the_results": {"notes": ["Without the coupling, the valence edge at Γ has three levels within 1.40 eV. With it, the second pair of levels there lies 1.04 eV lower than the first, and the third 3.16 eV lower. The closest fit to one threefold level has a split-off energy of 2.35 eV. That doesn't count as a value, since levels so far apart may be unrelated, and fit by chance.", "Without the coupling, the conduction edge isn't a threefold level that lies clear of the other bands, so it gets no split-off energy."]}, "run_times": {"this_property": ["r²SCAN single point, 2 runs (10 atoms): 6 s (25 k-points) and 16 s (128 k-points) on 4 vCPUs (Intel Xeon).", "r²SCAN single point with band energies, 2 runs (10 atoms, 25 k-points): 8 s (bands at 35 k-points) and 8 s (bands at 8 k-points) on 4 vCPUs.", "r²SCAN+SOC single point with band energies (10 atoms, 25 k-points, with a search for the band edges over many further k-points): 49 s on 16 vCPUs (AMD EPYC).", "Together these used 16 vCPU-minutes."]}}